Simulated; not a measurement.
{"property": "how strain changes a hop's barrier", "host": "bixbyite Sc2O3", "formula": "Sc2O3", "defect": "an interstitial Ge", "symbol": "Ge_i", "method": "Plane-wave PAW DFT, in a supercell of 160 sites with one k-point away from Γ, Gaussian smearing of 0.01 eV and no symmetry, at 0 K and without vibrations, dispersion or spin–orbit coupling. The starts are the lowest form and the highest saddle of the lowest path for long-range travel that a search with elastic bands had found in r²SCAN, without strain and with an older build. r²SCAN relaxed the atoms to 0.005 eV/Å without strain, and to 0.01 at each strain of the series. The saddle, to twice those forces, came from a minimum-mode search that tested its curvature and order once but not its ends, and was mostly followed by relaxations across that mode and our own Newton steps along it. HSE06 and PBEsol each moved the atoms again, without strain. Each method has its own lattice and elastic constants, and its cutoff's middle is 570 eV in r²SCAN, 510 eV in HSE06 and 510 eV in PBEsol. Each relaxed cell was searched for lower electronic states. A strained one starts from the unstrained structure and magnetic order, so another form may come lower under strain. Dipoles come from the stress less the perfect supercell's, averaged over the defect's own symmetry.", "known_error": "This kind missed its check against measurements. The main methods missed five measured migration volumes, all small, by 93% of their mean size on average. Only one was in a host with a gap, germanium, where r²SCAN has the right sign but over twice the size. No saddle's anisotropy was checked. A migration volume can depend on the supercell's size, mostly in oxides and Ge. In r²SCAN a larger supercell changed 13 of 77 migration volumes by over 10% and 0.5 Å³, with a median of 19% among those. Ten of them were among the 32 in oxides, and two among the five in Ge.", "definitions": "Strain and stress are positive in tension. The conventional cell's a lies along x and its b in the plane of x and y, and tensors are listed as xx, yy, zz, yz, xz and xy. The elastic dipole is minus the formation energy's slope in the strain, with the atoms' chemical potentials fixed. The relaxation volume is that energy's slope in the pressure, where 1 Å³ is 6.24 meV/GPa. It's the crystal's change of volume at a fixed number of sites. An atom's listed neighbours are only its nearest, and may leave out bonds that are over about a tenth longer. The barrier is the saddle's energy over the lowest form's, which needn't lie beside it, and leaves out the defect's formation. The migration dipole is the saddle's less the mean over the lowest form's orientations, and a positive migration volume means that pressure raises the barrier. Under biaxial strain the crystal is a film on the named plane with a free face, and under uniaxial stress a bar along the named direction with free sides, both by linear elasticity. Slopes are for the printed orientation under each equivalent plane or direction. The series takes at each sign the one that lowers the energy most, as if the defect could turn, and does so for the form and the saddle separately, so it gives the easiest copy of this hop, which needn't be enough for long-range travel. The barrier's slopes hold only while a strain splits the lowest form's orientations by less than kT.", "notes": ["This charge needn't be the stable one at a given Fermi level.", "The series changes the barrier by more than the margin at which the search met another saddle on this path. No such rival was strained, so at the larger strains this needn't be the barrier to travel.", "At a biaxial strain of +2% in r²SCAN, the saddle may have changed its form, as an atom moved 0.34 Å."], "host_crystal": {"space_group": "Ia-3", "a_b_c_Å": {"r²SCAN": [9.834, 9.834, 9.834], "HSE06": [9.825, 9.825, 9.825], "PBEsol": [9.788, 9.788, 9.788]}, "volume_per_atom_Å3": {"r²SCAN": 11.89, "HSE06": 11.85, "PBEsol": 11.72}, "bulk_modulus_GPa": {"r²SCAN": 182, "HSE06": 182, "PBEsol": 179}, "elastic_constants_in_r²SCAN_GPa": {"C11": 288, "C12": 129, "C44": 93}, "band_gap_eV": {"r²SCAN": 4.44, "HSE06": 5.71, "PBEsol": 3.86}, "gap_under_pressure_meV_per_GPa": {"r²SCAN": 8.3, "HSE06": 8.1, "PBEsol": 6.1}}, "lowest_form": {"charge": 0, "net_spin_μB": 0, "structure_in_r²SCAN": {"point_group_within_0.1_Å": "3", "in_words": "One Ge lies between the sites, with 3 O at 2.14 Å, 1 Sc at 2.53 Å and 3 Sc at 2.84 Å. One Sc lies between the sites, with 3 O at 2.03 Å, 1 Ge at 2.53 Å and 3 Sc at 2.92 Å. A site of Sc, which in the perfect crystal has 6 neighbours at a mean 2.12 Å, is empty, with 6 O at 2.29 to 2.38 Å from its middle.", "nearest_atoms_Å": ["Sc -0.75 -0.75 0.75", "Ge 0.71 0.71 -0.71", "O 1.05 -1.35 1.47", "O -1.35 -1.47 -1.05", "O -1.47 1.05 1.35", "O 1.61 -1.10 -1.42", "O -1.10 1.42 -1.61", "O 1.42 1.61 1.10", "Sc 2.48 0.11 -2.85", "Sc 0.11 2.85 -2.48", "Sc 2.85 2.48 -0.11", "Sc -2.53 0.11 2.90", "Sc 0.11 -2.90 2.53", "Sc -2.90 -2.53 -0.11"]}, "Bader_charges_and_volumes_in_r²SCAN": "Ge +0.34 e and 16.9 Å³; Sc +1.83 e and 9.4 Å³; the perfect host's O -1.40 e and 14.1 Å³; the perfect host's Sc +2.10 e and 8.6 Å³", "elastic_dipole_eV": {"r²SCAN": [17.7, 17.7, 17.7, -1.8, -1.8, 1.8], "HSE06": [18.0, 18.0, 18.0, -2.0, -2.0, 2.0], "PBEsol": [17.0, 17.0, 17.0, -1.7, -1.7, 1.7]}, "relaxation_volume_Å3": {"r²SCAN": 15.6, "HSE06": 15.8, "PBEsol": 15.2}}, "saddle": {"charge": 0, "net_spin_μB": 0, "structure_in_r²SCAN": {"point_group_within_0.1_Å": "2", "in_words": "One Ge lies between the sites, with 2 O at 1.82 Å and 2 Sc at 2.59 Å. The host's other largest moves are O by 0.45 Å, O by 0.45 Å, Sc by 0.42 Å and O by 0.35 Å.", "nearest_atoms_Å": ["Ge 0.00 0.00 0.00", "O 1.09 1.01 -1.05", "O 1.09 -1.01 1.05", "Sc -0.58 -2.52 -0.11", "Sc -0.58 2.52 0.11", "Sc 2.71 0.00 0.00", "O -1.79 -1.19 -1.70", "O -1.79 1.19 1.70"]}, "Bader_charges_and_volumes_in_r²SCAN": "Ge +0.32 e and 15.6 Å³", "elastic_dipole_eV": {"r²SCAN": [31.6, 17.5, 21.2, 4.9, 0.0, 0.0], "HSE06": [32.2, 17.5, 21.1, 5.3, 0.0, 0.0], "PBEsol": [29.6, 17.6, 20.3, 4.2, 0.0, 0.0]}, "relaxation_volume_Å3": {"r²SCAN": 20.6, "HSE06": 20.8, "PBEsol": 20.1}}, "hop": {"largest_moves_between_its_ends": "Ge by (0.0, 0.3, 1.0) Å, O by (-0.2, -0.6, -0.8) Å and O by (0.2, -0.6, -0.8) Å", "barrier_eV": {"r²SCAN": 1.38, "HSE06": 1.41, "PBEsol": 1.42}, "migration_dipole_eV": {"r²SCAN": [13.9, -0.2, 3.4, 4.9, 0.0, 0.0], "HSE06": [14.2, -0.4, 3.1, 5.3, 0.0, 0.0], "PBEsol": [12.7, 0.6, 3.3, 4.2, 0.0, 0.0]}, "migration_volume_Å3": {"r²SCAN": 5.0, "HSE06": 5.0, "PBEsol": 4.9}, "slopes_of_the_barrier": {"meV_per_%_of_biaxial_strain": {"(0 0 1)": {"r²SCAN": -106, "HSE06": -110, "PBEsol": -103}, "(0 1 0)": {"r²SCAN": -176, "HSE06": -178, "PBEsol": -154}, "(1 0 0)": {"r²SCAN": 93, "HSE06": 97, "PBEsol": 77}}, "meV_per_%_of_strain_under_uniaxial_stress": {"[1 1 0], [1 -1 0]": {"r²SCAN": -40, "HSE06": -42, "PBEsol": -39}, "[1 0 -1], [1 0 1]": {"r²SCAN": -67, "HSE06": -68, "PBEsol": -58}, "[0 1 -1]": {"r²SCAN": 96, "HSE06": 103, "PBEsol": 82}, "[0 1 1]": {"r²SCAN": -25, "HSE06": -29, "PBEsol": -23}}}, "classical_rates_with_an_assumed_prefactor_of_1e13_per_s": {"at_400_°C": {"log10_of_hops_per_s": {"r²SCAN": 2.6, "HSE06": 2.4, "PBEsol": 2.4}, "factor_at_1_GPa_of_pressure": {"r²SCAN": 0.58, "HSE06": 0.59, "PBEsol": 0.59}, "range_of_the_methods_in_decades": 0.3}}}, "agreement_of_the_methods": "Each of the defect's volumes and slopes has 3 methods. Of the 10 that aren't close to zero, they agree on every sign, and their range is a median 10% of the largest size.", "series_in_r²SCAN": {"hydrostatic_pressure": {"volume_change_%": [-1.5, 0.0, 1.5], "pressure_GPa": [2.83, 0.0, -2.64], "lowest_form": {"change_in_formation_energy_meV": [269, 0, -263], "mean_distance_from_Ge_to_its_3_nearest_O_Å": [2.129, 2.141, 2.153]}, "saddle": {"change_in_formation_energy_meV": [356, 0, -347], "mean_distance_from_Ge_to_its_2_nearest_O_Å": [1.812, 1.819, 1.825]}, "barrier_eV": [1.47, 1.383, 1.299]}, "biaxial_strain_on_(0 0 1)_unless_another_is_named": {"strain_%": [-2.0, -1.0, 0.0, 1.0, 2.0], "stress_GPa": [-6.42, -3.11, 0.0, 2.92, 5.64], "volume_change_per_unit_strain": 1.1, "lowest_form": {"change_in_formation_energy_meV": [351, 186, 0, -201, -413], "mean_distance_from_Ge_to_its_3_nearest_O_Å": [2.134, 2.135, 2.141, 2.151, 2.164]}, "saddle": {"plane": ["(1 0 0)", "(1 0 0)", null, "(0 1 0)", "(0 1 0)"], "change_in_formation_energy_meV": [202, 101, 0, -390, -819], "mean_distance_from_Ge_to_its_2_nearest_O_Å": [1.808, 1.813, 1.819, 1.833, 1.852]}, "barrier_eV": [1.233, 1.298, 1.383, 1.195, 0.977]}, "uniaxial_stress_along_[1 1 0]_unless_another_is_named": {"strain_%": [-1.0, 0.0, 1.0], "stress_GPa": [-2.34, 0.0, 2.25], "volume_change_per_unit_strain": 0.42, "lowest_form": {"direction": ["[1 -1 0]", null, "[1 1 0]"], "change_in_formation_energy_meV": [46, 0, -96], "mean_distance_from_Ge_to_its_3_nearest_O_Å": [2.139, 2.141, 2.145]}, "saddle": {"direction": ["[0 1 -1]", null, "[1 0 -1]"], "change_in_formation_energy_meV": [-23, 0, -146], "mean_distance_from_Ge_to_its_2_nearest_O_Å": [1.813, 1.819, 1.823]}, "barrier_eV": [1.313, 1.383, 1.333]}}, "run_times": ["r²SCAN relaxation and search for lower states of the perfect supercell, in the DFT code (160 atoms): 311 s on 8 vCPUs (AMD EPYC).", "r²SCAN relaxation and search for lower states, in the DFT code (161 atoms): 411 s on 8 vCPUs (AMD EPYC 9755).", "r²SCAN relaxations and searches for lower states under strain of the perfect supercell, in the DFT code, 8 runs (160 atoms): 413 to 1,122 s each on 8 vCPUs (AMD EPYC).", "r²SCAN relaxations and searches for lower states under strain, in the DFT code (161 atoms): 2,977 s on 8 vCPUs (AMD EPYC 9755).", "r²SCAN saddle search and search for lower states, in the DFT code (161 atoms): 1,823 s on 8 vCPUs (AMD EPYC 9755).", "r²SCAN saddle searches and searches for lower states under strain, in the DFT code (161 atoms): 5,674 s on 8 vCPUs (AMD EPYC 9755).", "HSE06 relaxation and search for lower states of the perfect supercell, in the DFT code (160 atoms): 33 s on one H200.", "HSE06 relaxation and search for lower states, in the DFT code (161 atoms): 37 s on one H100.", "HSE06 saddle search and search for lower states, in the DFT code (161 atoms): 41 s on one H100.", "PBEsol relaxation and search for lower states of the perfect supercell, in the DFT code (160 atoms): 114 s on 8 vCPUs (AMD EPYC).", "PBEsol relaxation and search for lower states, in the DFT code (161 atoms): 231 s on 8 vCPUs (AMD EPYC 9755).", "PBEsol saddle search and search for lower states, in the DFT code (161 atoms): 255 s on 8 vCPUs (AMD EPYC 9755)."]}